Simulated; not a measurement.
{"formula": "Cs2Pd3Te4", "space_group": "Fmmm", "property": "spin–orbit splittings at the band edges", "method": {"name": "r²SCAN with spin–orbit coupling", "program": "dft", "known_error": "In our tests on 11 semiconductors with no atom heavier than tellurium, r²SCAN's split-off energies were typically 5% under the measured ones (in Carrier and Wei, arXiv:cond-mat/0403409), while its gaps are usually too narrow, and its spin splittings have had only one test against measurement (Sakano et al., arXiv:1205.3005)."}, "notes": ["The bands, and so the gap, were made self-consistent with spin–orbit coupling, with no atom moved.", "The crystal has an inversion, which with time reversal keeps every level twofold, so no band's spins are split.", "Coordinates of k are in the reciprocal axes of the conventional cell.", "The remaining notes are on the crystal's structure and ground state.", "Without spin–orbit coupling, a narrow gap in r²SCAN+rVV10 of a compound of Sb, Te, Hg or Tl can be too wide as well as too narrow."], "values": {"r²SCAN_gap_without_the_coupling_eV": 0.75, "r²SCAN_gap_with_the_coupling_eV": 0.73, "valence_top_at": "near k = (0.65, 0, 0)", "conduction_bottom_at": "near k = (0.42, 0, 1)", "valence_spin_splitting_meV": 0, "valence_spin_splitting_coefficient_α_eV_Å": 0, "conduction_spin_splitting_meV": 0, "conduction_spin_splitting_coefficient_α_eV_Å": 0}, "structure": {"cell": {"a": 6.856, "b": 11.905, "c": 14.433}, "sites": [["Cs", "8i", 0, 0, 0.3569], ["Pd", "4a", 0, 0, 0], ["Pd", "8e", 0.25, 0.25, 0], ["Te", "16m", 0, 0.1667, 0.1201]], "relaxed_in": "r²SCAN+rVV10", "starting_structure": "a calculated one, made by putting other elements into a structure from the Materials Project or the Crystallography Open Database and relaxing it with the learned potential PET-OMat"}, "ground_state": {"method": "r²SCAN+rVV10", "program": "dft", "energy_above_hull_meV_per_atom": 0, "magnetic_order": "none"}, "notes_on_the_results": {"notes": ["Without the coupling, neither edge is a threefold level that lies clear of the other bands, so no split-off energy is given."]}, "run_times": {"this_property": ["r²SCAN single point, 2 runs (9 atoms): 7 s (32 k-points) and 15 s (160 k-points) on 4 vCPUs (Intel Xeon).", "r²SCAN single point with band energies (9 atoms, 96 k-points, bands at 97 k-points): 11 s on 16 vCPUs (AMD EPYC).", "r²SCAN single point with band energies, 2 runs (9 atoms, 96 k-points): 21 s (bands at 20 k-points) and 24 s (bands at 31 k-points) on 4 vCPUs (Intel Xeon).", "r²SCAN+SOC single point with band energies (9 atoms, 4×4×4 k-mesh, with a search for the band edges over many further k-points): 9 s on 16 vCPUs (AMD EPYC).", "Together these used 9.8 vCPU-minutes."]}}